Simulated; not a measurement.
{"series": "Al(CH3)2* + RhCl3* → Al(CH3)2Cl* + RhCl2*, on the clean faces of conductors", "what_changes": "the face", "about": "These values are gathered from the members' own records, and the series may have further members that aren't given here. A pair of members is compared in the methods that have both. The methods disagree on it if two put it in opposite orders, each by more than any stated margin, and it's otherwise too close to tell if one is within that margin. Signs are counted likewise. A percentage is null where the mean size is within the margin. Agreement between methods doesn't show that they're right.", "quantities": [{"quantity": "the reaction's energy, in eV", "methods_and_checks": ["Plane-wave PAW DFT. rev-vdW-DF2 made the structures and vibrations, from starts that learned potentials proposed, and r²SCAN+rVV10, optB88-vdW and RPBE are single points on those structures. optB88-vdW is close kin to rev-vdW-DF2, so their agreement shows little, and RPBE has no dispersion, so it binds large fragments too weakly. A star marks what is adsorbed. Each fragment is alone in its cell on a clean face, where a film that grows is crowded and rough. Energies are electronic, with no zero-point energy unless they say so. Against 9 binding energies of H, O and small molecules on Ru, Rh and Ir, derived from measurements, the mean absolute error was 0.33 eV (29% of the mean size) in rev-vdW-DF2, 0.49 (43%) in r²SCAN+rVV10, 0.33 (29%) in optB88-vdW and 0.29 (25%) in RPBE. In rev-vdW-DF2, all of them were too strong. RPBE's error is mostly that of NH₃ and two alkanes, which it binds too weakly or not at all. In rev-vdW-DF2, 7 differences between them of over 0.2 eV (0.61 on average) were 25% off, and 100% had the right sign. So rev-vdW-DF2 missed our pass mark (0.2 eV and 25%, with differences under 50% off and 85% right in sign). Trends between faces are barely tested. No measured case had a halogen, a precursor or a large ligand, or was on Mo or a compound. In all 26 whole reactions that were checked against tabulated enthalpies (of metal halides, carbonyls and RuO₄), all four methods put the way from the gaseous precursor to the film too far uphill, by a mean 1.6 to 1.9 eV a molecule (47% to 57% of the mean size). Their spread doesn't show this error, and how it's shared among the steps is unknown."], "members": [{"member": "Rh(111)", "rev-vdW-DF2": -0.04, "r²SCAN+rVV10": -0.17, "optB88-vdW": -0.01, "RPBE": -0.05}, {"member": "RhAl(110)", "rev-vdW-DF2": -1.01, "r²SCAN+rVV10": -0.9, "optB88-vdW": -1.06, "RPBE": -1.1}], "agreement": {"margin": 0.05, "all methods but RPBE": {"on_each_member's_sign": {"agree": 1, "disagree": 0, "too_close_to_tell": 1}, "on_each_pair's_order": {"agree": 1, "disagree": 0}}, "all methods": {"on_each_member's_sign": {"agree": 1, "disagree": 0, "too_close_to_tell": 1}, "on_each_pair's_order": {"agree": 1, "disagree": 0}}, "r²SCAN+rVV10 against rev-vdW-DF2": {"on_each_member's_sign": {"agree": 1, "disagree": 0, "too_close_to_tell": 1}, "on_each_pair's_order": {"agree": 1, "disagree": 0}, "mean_difference": -0.01, "mean_absolute_difference_as_percent_of_the_mean_size": 22.9, "mean_absolute_difference_in_changes_between_members_as_percent_of_their_mean_size": 24.7}, "optB88-vdW against rev-vdW-DF2": {"on_each_member's_sign": {"agree": 1, "disagree": 0, "too_close_to_tell": 1}, "on_each_pair's_order": {"agree": 1, "disagree": 0}, "mean_difference": -0.01, "mean_absolute_difference_as_percent_of_the_mean_size": 7.6, "mean_absolute_difference_in_changes_between_members_as_percent_of_their_mean_size": 8.2}, "RPBE against rev-vdW-DF2": {"on_each_member's_sign": {"agree": 1, "disagree": 0, "too_close_to_tell": 1}, "on_each_pair's_order": {"agree": 1, "disagree": 0}, "mean_difference": -0.05, "mean_absolute_difference_as_percent_of_the_mean_size": 9.5, "mean_absolute_difference_in_changes_between_members_as_percent_of_their_mean_size": 8.2}}}, {"quantity": "the barrier, as the rise from the reactants to the highest of them, the top and the products, in eV", "methods_and_checks": ["Plane-wave PAW DFT. rev-vdW-DF2 made the structures and vibrations, from starts that learned potentials proposed, and r²SCAN+rVV10, optB88-vdW and RPBE are single points on those structures. optB88-vdW is close kin to rev-vdW-DF2, so their agreement shows little, and RPBE has no dispersion, so it binds large fragments too weakly. A star marks what is adsorbed. Each fragment is alone in its cell on a clean face, where a film that grows is crowded and rough. Energies are electronic, with no zero-point energy unless they say so. Against 15 barriers of small molecules on Ru, Rh, Ir and NiAl, derived from measurements (three are those of functionals that match molecular beams, one of them RPBE), the mean absolute error was 0.41 eV (46% of the mean size) in rev-vdW-DF2, 0.50 (55%) in r²SCAN+rVV10, 0.35 (39%) in optB88-vdW and 0.16 (18%) in RPBE. On average rev-vdW-DF2 put the 7 from the gas 0.56 eV (77%) too low, the 5 splittings on the surface 0.29 eV (31%) too low and the 3 recombinations 0.28 eV (22%) too high. In rev-vdW-DF2, 29 differences between them of over 0.2 eV (0.87 on average) were 58% off, and 86% had the right sign. So rev-vdW-DF2 missed our pass mark (0.2 eV and 25%, with differences under 50% off and 85% right in sign). RPBE met it. Trends between faces are barely tested. No measured case had a halogen, a precursor or a large ligand, or was on Mo or a silicide. In all 26 whole reactions that were checked against tabulated enthalpies (of metal halides, carbonyls and RuO₄), all four methods put the way from the gaseous precursor to the film too far uphill, by a mean 1.6 to 1.9 eV a molecule (47% to 57% of the mean size). Their spread doesn't show this error, and how it's shared among the steps is unknown."], "members": [{"member": "Rh(111)", "note": "On the lowest proposed path DFT couldn't converge this step's saddle, so the barrier is only an estimate, which may be too high or too low. ", "r²SCAN+rVV10": 0.0, "optB88-vdW": 0.02, "RPBE": 0.28}, {"member": "RhAl(110)", "note": "On the lowest proposed path DFT found no saddle, and its start relaxed straight to the products. ", "r²SCAN+rVV10": 0.07, "RPBE": 0.24}]}]}